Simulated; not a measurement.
{"formula": "Na2LiSb", "space_group": "P6_3/mmc", "property": "band gap under pressure", "method": {"name": "r²SCAN+rVV10, from cells of slightly less and more volume with the shape and atoms relaxed, at 0 K", "program": "dft", "known_error": "In our tests of r²SCAN on nine mostly stiff crystals without moments, the gap's dE/d ln V was on average 1.0 eV from the measured one and its dE/dP 7 meV per GPa, though a soft crystal's error per GPa can be many times that."}, "notes": ["The slopes leave out spin–orbit coupling, which can change them.", "The remaining notes are on the crystal's structure and ground state.", "The gap in r²SCAN+rVV10 is typically 20 to 30% too narrow, by our tests.", "With spin–orbit coupling a gap in r²SCAN+rVV10 is usually too narrow, so it needn't be nearer the real one than the gap without."], "structure": {"cell": {"a": 4.957, "c": 9.552}, "sites": [["Na", "4f", "1/3", "2/3", 0.5861], ["Li", "2b", 0, 0, 0.25], ["Sb", "2c", "1/3", "2/3", 0.25]], "relaxed_in": "r²SCAN+rVV10", "starting_structure": "a calculated one, made by putting other elements into a structure from the Materials Project or the Crystallography Open Database and relaxing it with the learned potential PET-OMat"}, "values": {"gap_slope_with_pressure_meV_per_GPa": 120, "gap_slope_with_log_volume_eV": -2.95, "least_direct_gap_slope_with_log_volume_eV": -2.95, "hydrostatic_bulk_modulus_GPa": 24.6}, "ground_state": {"method": "r²SCAN+rVV10", "program": "dft", "energy_above_hull_meV_per_atom": 0, "band_gap_eV": 1.28, "band_gap_with_spin_orbit_eV": 1.1, "magnetic_order": "none"}, "notes_on_the_results": {"notes": ["With 2% less and more volume (steps of 0.02 in ln V), and the shape and atoms relaxed, the pressure changes by +0.51 and −0.47 GPa, which is a bulk modulus of 24.6 GPa. Each 1% of volume changes a by 0.31% and c by 0.38%.", "The r²SCAN+rVV10 gap changes by +60 meV when squeezed and by −58 meV when stretched, so dE/d ln V is −2.95 eV and dE/dP is 119.8 meV per GPa.", "The gap stays direct, so the least direct gap has nearly the same slope."]}, "run_times": {"this_property": ["r²SCAN+rVV10 relaxation in a fixed cell, 5 runs (8 atoms, 256 k-points): from 4 s (2 steps) to 6 s (3 steps) on 16 vCPUs, summing to 24 s.", "r²SCAN+rVV10 single point with band energies, 3 runs (8 atoms, 75 k-points, bands at 26 k-points): 12 to 13 s each on 4 vCPUs (Intel Xeon), summing to 38 s.", "Together these used 8.9 vCPU-minutes."]}}